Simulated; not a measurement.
{"formula": "LaGeBO5", "space_group": "P3_1", "property": "point defect", "of": {"defect": "La vacancy"}, "method": {"name": "HSE06 supercell at one k-point, with the atoms held where r²SCAN left them after a search in PBEsol, and corrected for its size", "program": "VASP 6.6.1, with our DFT code for the band gap and the permittivities, and pydefect 0.10.1 for the correction", "known_error": "This sort of defect wasn't checked systematically, but donors' levels deeper than 0.1 eV were 0.3 eV from measured ones on average, and anion vacancies' 0.5 eV; it binds localised holes less deeply than our study in r²SCAN, by up to 2 eV in the widest gaps."}, "notes": ["Charges from +3 to −3 were calculated, in a supercell of 72 atoms whose images lie 9.8 Å apart. There, at one mean-value k-point, away from Γ, VASP relaxed 64 defect structures with PBEsol, and then, with r²SCAN, the best at each charge that the defect held. A relaxation stops, often at its first step in the second functional, once it is predicted to gain under 4 meV more in the first or 8 meV in the second, and that gain is counted. One that runs out of steps may have up to 50 meV left. The size correction (after Kumagai and Oba) uses a static permittivity of 11.3 to 11.8 by axis.", "Only the nearest neighbours are listed, so longer bonds may be left out.", "The remaining notes are on the crystal's structure and ground state.", "The gap in r²SCAN is typically 20 to 30% too narrow, by our tests."], "caution": "Some of these results are doubtful; see the notes after them.", "structure": {"cell": {"a": 7.016, "c": 6.866}, "sites": [["La", "3a", 0.0017, 0.412, 0], ["Ge", "3a", 0.4207, 0.006, 0.167], ["B", "3a", 0.0144, 0.8992, 0.9736], ["O", "3a", 0.0137, 0.0571, 0.11], ["O", "3a", 0.1394, 0.6126, 0.6728], ["O", "3a", 0.1549, 0.3479, 0.3452], ["O", "3a", 0.3266, 0.1419, 0.3257], ["O", "3a", 0.5478, 0.3897, 0.6564]], "relaxed_in": "r²SCAN", "starting_structure": "a measured one from the Crystallography Open Database"}, "values": {"host_band_gap_eV": 6.09, "stable_charges": [1, -1, -3], "further_charges_may_be_stable": true, "transition_levels": [{"charges": "+1/-1", "above_valence_band_eV": 1.42, "below_conduction_band_eV": 4.67}, {"charges": "-1/-3", "above_valence_band_eV": 1.93, "below_conduction_band_eV": 4.16}]}, "ground_state": {"method": "r²SCAN", "program": "our DFT code", "energy_above_hull_meV_per_atom": 0, "magnetic_order": "none"}, "notes_on_the_results": {"notes": ["VASP then ran HSE06 on five of the defect's structures and on the perfect cell, with the atoms held. Those are the states that were stable in r²SCAN or might become so, and the hybrid hasn't tested any other charge. The valence-band top is the perfect cell's highest level, moved by r²SCAN's step from its k-point to the true top, and the gap of 6.1 eV is HSE06's by our DFT code.", "As the Fermi level rises through the gap, the defect's charge goes from +1 to −1, then −3. (+1/−1) lies 1.42 eV above the valence-band top and 4.67 eV below the conduction-band bottom. It takes more than one electron at once (negative U), and there the charge 0 lies 0.10 eV higher. (−1/−3) lies 1.93 eV above the valence-band top and 4.16 eV below the conduction-band bottom. It takes more than one electron at once (negative U), and there the charge −2 lies 0.55 eV higher.", "Counting from the valence-band top, the study from r²SCAN's energies, in the same gap, has (+1/−1) at 1.40 eV; (−1/−2) unsettled at 1.51 eV; (−2/−3) at 2.11 eV. That study's energy at a charge of −2 isn't plain r²SCAN's, whose self-interaction tends to spread a carrier. The trapped hole's energy is taken from its orbital, as calculated in the same structure without that carrier.", "At a charge of −3, its 9 nearest O (at first 2.41 to 2.73 Å away) move by 0.1 to 0.4 Å outwards. At a charge of −1, one O atom nearby moves 1.3 Å, and then has 1 O at 1.48 Å. At a charge of +1, one O atom nearby moves 2.6 Å, into the empty site, and then has 2 O at 1.41 to 1.49 Å.", "At a charge of +1, HSE06 leaves a force of 1.1 eV/Å, net of any in the perfect cell, on an atom, so that state might gain up to some tenths of an eV by relaxing. With self-interaction taken out, the study in r²SCAN traps a hole 2.11 eV from the valence-band top, at a charge of −2. Methods can differ by half an eV or more on such a carrier, even on one structure.", "At a charge of +1, 0 and −1 at least one starting structure didn't settle, or rearranged the whole cell, and is left out. At a charge of −1 or above, the vacancy's holes can bond the anions around it in many ways. So further starting structures brought those anions together, or moved one towards the empty site. The most promising new structures, if any, were also relaxed in r²SCAN, and count where it finds them clearly lower. A still lower one isn't ruled out. Much of the conduction-band bottom lies on La, whose 4f levels r²SCAN misplaces, so the defect's levels are less sure than usual.", "The study in r²SCAN has these doubts, which the hybrid hasn't tested. With the Fermi level at the conduction-band bottom, Ge on La's site and a distant vacancy of Ge together cost 2.5 eV less, so there this vacancy may turn into such a pair.", "HSE06 often makes so wide a gap too narrow, by a few tenths of an eV or, in the widest, by over 2 eV, so levels may lie further from one edge or both than is given, and one just inside the true gap may be missed."]}, "run_times": {"this_property": ["Our DFT code, r²SCAN single point (24 atoms, 4×4×4 k-mesh): 19 s on 4 vCPUs (Intel Xeon 6975P-C).", "Our DFT code, HSE06 single point with band energies (24 atoms, 18 k-points, bands at 2 k-points): 72 s on 16 vCPUs (AMD EPYC).", "Our DFT code, r²SCAN single point with band energies (24 atoms, 80 k-points, bands at 4 k-points): 22 s on 4 vCPUs (AMD EPYC).", "Our DFT code, r²SCAN DFPT Γ-point phonons, permittivity and Born charges with their ground state (24 atoms, 4×4×4 k-mesh, further k-points of its own for the field's response): 65 s on 16 vCPUs (AMD EPYC).", "pydefect, finite-size charge corrections, 85 runs: 2 to 8 s each on 4 vCPUs, summing to 3.9 min.", "Its runs, timed or not, include those on the perfect crystal, and the semilocal search for the defect's structures."]}}